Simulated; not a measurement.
{"formula": "FeNbO4", "space_group": "C2/m", "property": "electric field gradients and quadrupole couplings", "method": {"name": "r²SCAN+U (U = 2.5 eV on Fe)", "program": "dft", "known_error": "In our tests on 74 crystals, none a known magnet or with a U, 83 quadrupole couplings lay typically 10% from the measured ones, but small ones can be far off, and in four salts with nearly degenerate d orbitals Fe's Mössbauer splittings were mostly 1.6 to 3 times too large."}, "notes": ["The gradients are for atoms at rest. Vzz is the tensor's principal value of largest size. A coupling is the size of eQVzz/h, for the isotope's tabulated quadrupole moment Q (Stone, IAEA, INDC(NDS)-0833, 2021). A site's number counts its element's sites in the structure's order.", "The gradients are those of the magnetic state, whose order, uneven filling of the orbitals or slight distortion can give a site a gradient or an asymmetry that the structure's symmetry forbids. Where it makes a site's atoms differ, the largest is given. An NQR line leaves out the hyperfine field of that order, which would split it.", "The remaining notes are on the crystal's structure and ground state.", "In our tests on oxides, the gap in r²SCAN with a U missed measured ones by 0.5 eV on average, and was about as often too wide as too narrow.", "r²SCAN+U can choose the wrong magnetic order, or give one to a crystal that really has none."], "values": {"sites": {"Fe": {"Vzz_1e21_V_per_m2": -1.47, "asymmetry": 0.73}, "Nb": {"Vzz_1e21_V_per_m2": -1.89, "asymmetry": 0.75, "Vzz_axis": "along b", "isotope": "93Nb", "quadrupole_coupling_size_MHz": 14.6, "highest_NQR_line_MHz": 2.33}, "O1": {"Vzz_1e21_V_per_m2": 2.78, "asymmetry": 0.58, "isotope": "17O", "quadrupole_coupling_size_MHz": 1.72, "highest_NQR_line_MHz": 0.488}, "O2": {"Vzz_1e21_V_per_m2": 1.62, "asymmetry": 0.09, "isotope": "17O", "quadrupole_coupling_size_MHz": 1.0, "highest_NQR_line_MHz": 0.301}, "O3": {"Vzz_1e21_V_per_m2": 2.36, "asymmetry": 0.49, "isotope": "17O", "quadrupole_coupling_size_MHz": 1.46, "highest_NQR_line_MHz": 0.42}, "O4": {"Vzz_1e21_V_per_m2": -3.87, "asymmetry": 0.66, "isotope": "17O", "quadrupole_coupling_size_MHz": 2.4, "highest_NQR_line_MHz": 0.671}}}, "structure": {"cell": {"a": 12.549, "b": 3.838, "c": 6.694, "beta": 107.54}, "sites": [["Fe", "4i", 0.1985, 0, 0.3103], ["Nb", "4i", 0.1032, 0, 0.7279], ["O", "4i", 0.054, 0, 0.3657], ["O", "4i", 0.137, 0, 0.0091], ["O", "4i", 0.2568, 0, 0.6472], ["O", "4i", 0.3651, 0, 0.2988]], "relaxed_in": "r²SCAN+U (U = 2.5 eV on Fe)", "starting_structure": "a calculated one from the Materials Project"}, "ground_state": {"method": "r²SCAN+U", "program": "dft", "energy_above_hull_meV_per_atom": 0, "magnetic_order": "antiferromagnetic"}, "notes_on_the_results": {"notes": ["By Löwdin's projections, Nb's d orbitals hold 3.03 electrons, and dxy + dx²−y² − (dxz + dyz)/2 − dz² is +0.07, with z along the axis of Vzz. These counts move charge from anions to cations, so they compare only between sites with like neighbours, and to about 0.03 electron. A positive imbalance makes Vzz more positive, but uneven p orbitals, which aren't counted, often outweigh it."]}, "run_times": {"this_property": ["r²SCAN+U single point with electric field gradients (24 atoms, 144 k-points, spin-polarised): 18 s on 16 vCPUs (AMD EPYC).", "r²SCAN+U single point (24 atoms, 144 k-points, spin-polarised): 36 s on 16 vCPUs (AMD EPYC).", "Together these used 14 vCPU-minutes."]}}